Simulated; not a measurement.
{"formula": "NiNb2O6", "space_group": "P4_2/mnm", "property": "dielectric response", "method": {"name": "r²SCAN+U (U = 2.4 eV on Ni) finite displacements for the vibrations and the Born charges, by forces and Berry phases, and HSE06 perturbation theory for the electronic permittivity, at 0 K, in its magnetic order and averaged over that order's domains", "program": "dft", "known_error": "In our tests of this method on magnetic insulators in which HSE06 gave a value, most of them with a U, the electronic permittivity was typically 5% from the measured one (12 crystals, whose mean errors reached 10%), and the static one typically 7% (15, many measured at room temperature, whose mean errors reached 21%)."}, "notes": ["The indices and the reflectance, at normal incidence, hold well below the gap and above the vibrations, and the polarisability is by Clausius and Mossotti's relation. A single permittivity is a mean over directions, and the single index and the reflectance follow from the mean electronic permittivity. The principal indices are listed lowest first, and the birefringence is their spread.", "Tensors have x along a and y in the plane of a and b, and a Born tensor is that of the atom at its site's listed position, with a row for each direction of the field. An element's sites are numbered in the structure's order.", "The listed frequencies are harmonic, at Γ and transverse, with each degenerate set given once, and a negative one is imaginary. Stability away from Γ wasn't calculated.", "The remaining notes are on the crystal's structure and ground state.", "In our tests on oxides of divalent Mn or Ni, the gap in r²SCAN with a U was mostly too narrow, by up to 1.8 eV.", "r²SCAN+U can choose the wrong magnetic order, or give one to a crystal that really has none."], "caution": "Some of these results are doubtful; see the notes after them.", "values": {"static_permittivity": null, "electronic_permittivity": 5.49, "ionic_permittivity": null, "refractive_index": 2.34, "principal_refractive_indices": [2.306, 2.306, 2.414], "birefringence": 0.109, "reflectance_below_the_gap": 0.161, "electronic_polarisability_Å3_per_formula_unit": 14.6, "static_permittivity_tensor": null, "electronic_permittivity_tensor": [[5.32, 0, 0], [0, 5.32, 0], [0, 0, 5.83]], "born_charges_e": [{"site": "Ni", "mean": 2.28, "tensor": [[2.18, 0.35, 0], [0.35, 2.18, 0], [0, 0, 2.49]]}, {"site": "Nb", "mean": 7.81, "tensor": [[7.45, 0.94, 0], [0.94, 7.45, 0], [0, 0, 8.53]]}, {"site": "O1", "mean": -2.79, "tensor": [[-2.01, -0.79, 0], [-0.79, -2.01, 0], [0, 0, -4.33]]}, {"site": "O2", "mean": -3.08, "tensor": [[-3.27, -2.01, 0.94], [-2.01, -3.27, 0.94], [0.8, 0.8, -2.72]]}], "infrared_active_frequencies_cm-1": [147, 185, 226, 229, 263, 278, 308, 434, 498, 521, 537, 826], "permittivity_that_each_adds": null, "other_optical_frequencies_cm-1": [-101, 131, 147, 189, 207, 208, 251, 261, 275, 319, 326, 384, 398, 409, 416, 417, 467, 516, 534, 563, 583, 671, 683, 688, 857], "highest_polar_longitudinal_frequency_cm-1": 847}, "measured": ["Measured on NiNb2O6 (columbite, orthorhombic, Pbcn): highest zone-centre phonon 882 cm⁻¹ (powder, 300 K, micro-Raman)."], "structure": {"cell": {"a": 4.733, "c": 9.098}, "sites": [["Ni", "2a", 0, 0, 0], ["Nb", "4e", 0, 0, 0.3315], ["O", "4f", 0.3097, 0.3097, 0], ["O", "8j", 0.2976, 0.2976, 0.3262]], "relaxed_in": "r²SCAN+U (U = 2.4 eV on Ni)", "starting_structure": "a calculated one from the Materials Project"}, "ground_state": {"method": "r²SCAN+U", "program": "dft", "energy_above_hull_meV_per_atom": 30, "magnetic_order": "antiferromagnetic"}, "notes_on_the_results": {"notes": ["Perturbation theory here doesn't take r²SCAN with spin, so the electronic permittivity is HSE06's, on the same structure. The field's k-mesh was a little too coarse. So HSE06's response is corrected by half of the change that PBEsol+U shows from that mesh to a converged one, since HSE06's electronic permittivity changed by about that share in our tests. Uncorrected, the mean electronic permittivity is 5.42.", "The static permittivity is too unsure to count as a result. A vibration at Γ is imaginary, at 101i cm⁻¹, so in r²SCAN+U the crystal would distort, unless zero-point motion or heat holds it. The ions' response holds only at a minimum. Moving the atoms along the vibration at 101i cm⁻¹ would lower the space group to P2_1/c or C2/m, or further, depending on how its components are combined. As calculated, the static permittivity would be 52.2 in the plane of a and b and 60.4 along c, with a mean of 54.9.", "The lowest optical vibration's kinetic energy is 98% Nb, and the highest one's 96% O.", "The structure's symmetry forbids piezoelectricity.", "For comparison, the crystal was relaxed again and calculated wholly in PBEsol, with a U of 6.2 eV on Ni. Its volume there is 0.5% smaller. That gives a mean electronic permittivity of 6.57 and no firm static one, with the lowest vibration at 86i cm⁻¹. That relaxation, and any run in PBEsol with phonons or Berry phases, count in this record's times, but not in its values.", "The remaining notes are on the crystal's structure and ground state.", "The crystal lies 30 meV per atom above another structure of this formula, a measured one (COD 2002316) in space group Pbcn."]}, "run_times": {"this_property": ["r²SCAN+U finite-difference Γ-point phonons with their ground state (36 atoms, 32 k-points, spin-polarised): 56 min on 16 vCPUs (AMD EPYC).", "r²SCAN+U single point with Berry-phase polarisation, 31 runs (36 atoms, 72 k-points, spin-polarised): 4.6 to 7.6 min each on 16 vCPUs (AMD EPYC), summing to 3.1 h.", "HSE06 single point (36 atoms, 12 k-points, spin-polarised): 1.9 min on 16 vCPUs (AMD EPYC).", "HSE06 DFPT permittivity and Born charges with their ground state (36 atoms, 12 k-points, spin-polarised): 43 min on 32 vCPUs (AMD EPYC).", "PBEsol+U single point (36 atoms, 24 k-points, spin-polarised): 47 s on 4 vCPUs (AMD EPYC).", "PBEsol+U single point, 2 runs (36 atoms, 90 k-points, spin-polarised): 29 to 30 s each on 16 vCPUs (AMD EPYC).", "PBEsol+U single point with band energies, 4 runs (36 atoms, 90 k-points, spin-polarised): from 23 s (bands at 8 k-points) to 71 s (bands at 55 k-points) on 16 vCPUs (AMD EPYC), summing to 3.1 min.", "PBEsol+U DFPT permittivity and Born charges with their ground state, 2 runs (36 atoms, spin-polarised): 3.6 min (12 k-points) and 8.3 min (32 k-points, 32-point k-mesh for the field's response in a reduced basis) on 16 vCPUs (AMD EPYC).", "PBEsol+U relaxation (36 atoms, 24 k-points, spin-polarised, 5 steps): 18 s on 16 vCPUs (AMD EPYC).", "PBEsol+U DFPT Γ-point phonons, permittivity and Born charges with their ground state (36 atoms, 32 k-points, 32-point k-mesh for the field's response in a reduced basis, spin-polarised): 89 min on 16 vCPUs (AMD EPYC).", "Together these used 116 vCPU-hours."]}}